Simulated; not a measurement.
{"material": "amorphous Si₉₀H₁₀ at 2.382 g/cm³", "nominal_atomic_percent": {"H": 10.0, "Si": 90.0}, "how_its_cells_were_made": "Learned potentials (NEPs) cooled 6 melts of about 107 atoms (starting temperature 1900 to 2200 K) at 4.2 to 300 K/ps, at the stated density. Of several coolings of each, the amorphous one of lowest energy was annealed by the learned potential PET-MAD. The amorphous ones were 2 from NEP89 and 4 from the NEP fitted to PBEsol. VASP, in r²SCAN+rVV10 without spin, then relaxed each glass's atoms at 0 K. Springs hindered gas molecules from forming while it was hot. The density is an input. So fast a quench leaves far more dangling bonds than a real film has, and the composition may really crystallise or unmix.", "cell": "Number 6 of 6. One cell's values scatter about the glass's.", "atoms_in_the_cell": {"H": 10, "Si": 95}, "structure": {"method": "A learned potential's quench, last relaxed in r²SCAN+rVV10 by our DFT code.", "cubic_cell_side_angstrom": 12.313, "positions_angstrom": {"H": [[11.78, 4.37, 3.98], [2.44, 7.61, 10.96], [2.44, 11.27, 2.82], [4.84, 4.95, 10.69], [10.46, 11.98, 6.53], [6.43, 2.95, 2.35], [0.06, 6.3, 11.7], [2.95, 5.15, 10.7], [1.94, 4.43, 8.64], [7.99, 6.87, 6.91]], "Si": [[9.98, 6.44, 2.85], [3.14, 1.95, 3.14], [1.28, 11.53, 5.4], [5.98, 3.95, 4.72], [2.21, 6.79, 1.69], [9.5, 0.76, 12.22], [9.35, 9.43, 7.9], [5.79, 1.67, 5.16], [7.68, 4.94, 7.96], [5.38, 9.54, 10.76], [4.87, 10.11, 7.41], [3.96, 4.12, 3.46], [7.24, 8.99, 2.56], [2.44, 5.08, 5.04], [3.57, 11.1, 5.59], [1.07, 9.96, 0.59], [10.58, 12.1, 10.34], [7.54, 10.5, 4.32], [2.23, 5.63, 9.49], [3.29, 10.62, 10.71], [4.02, 0.93, 1.2], [0.28, 1.4, 5.09], [0.54, 1.14, 0.29], [2.34, 9.49, 8.84], [3.44, 10.33, 3.43], [5.22, 12.06, 8.69], [5.36, 8.16, 8.93], [11.81, 7.72, 5.93], [5.25, 10.06, 2.03], [3.73, 2.13, 11.55], [8.59, 3.23, 9.37], [9.91, 8.47, 11.6], [3.37, 0.46, 9.91], [2.57, 8.27, 12.3], [9.16, 4.66, 6.09], [8.77, 11.44, 8.96], [3.54, 1.12, 5.3], [9.86, 8.09, 4.56], [4.0, 6.3, 6.35], [6.26, 9.27, 5.75], [1.52, 0.74, 8.58], [8.85, 2.88, 0.51], [12.21, 9.15, 2.41], [10.99, 1.42, 3.35], [8.78, 1.56, 4.02], [5.68, 6.37, 0.99], [2.2, 3.68, 0.08], [6.91, 0.28, 3.69], [2.59, 2.28, 7.18], [5.58, 4.71, 6.9], [0.28, 6.56, 10.24], [8.45, 9.68, 0.66], [7.89, 3.17, 2.61], [2.96, 8.1, 3.53], [8.24, 8.2, 6.27], [7.39, 3.68, 11.25], [12.11, 9.96, 4.6], [11.01, 1.05, 6.71], [6.81, 11.27, 10.21], [11.63, 9.32, 7.66], [5.2, 3.52, 10.46], [7.42, 5.95, 11.76], [9.35, 7.64, 9.44], [10.66, 4.34, 0.71], [3.71, 5.07, 1.32], [4.98, 7.59, 4.66], [9.16, 2.3, 6.19], [1.22, 7.0, 4.55], [6.63, 6.79, 3.14], [6.02, 12.2, 1.58], [11.66, 1.4, 8.93], [3.3, 7.35, 8.32], [7.61, 11.78, 12.31], [11.62, 3.57, 2.72], [2.33, 11.85, 0.23], [0.95, 3.58, 6.06], [10.93, 3.51, 9.66], [8.22, 1.33, 8.1], [0.0, 6.83, 2.57], [11.44, 5.33, 6.64], [9.56, 6.47, 0.52], [1.29, 2.62, 1.96], [9.85, 10.43, 4.24], [0.3, 8.76, 9.66], [10.27, 10.32, 1.96], [7.22, 6.73, 9.48], [8.13, 5.08, 3.92], [4.84, 8.49, 0.4], [1.0, 10.96, 7.61], [10.93, 5.77, 8.89], [11.09, 0.12, 1.44], [4.64, 3.07, 8.19], [11.65, 10.09, 11.26], [12.25, 3.31, 11.64], [6.06, 1.42, 7.42]]}}, "density": {"method": "It's an input.", "g_per_cm3": 2.38}, "pressure": {"method": "The static pressure at that density, in r²SCAN+rVV10 by our DFT code.", "known_error": "It was within 1.5 GPa of VASP's in 19 films. It depends on the quench, and isn't a prediction of a deposited film's stress.", "gpa": 3.2}, "thermal_conductivity": {"method": "Calculated by the harmonic theory of Allen and Feldman, in r²SCAN+rVV10 without spin, by our plane-wave PAW DFT code. That relaxed the cell's atoms again at its volume, to 0.003 eV/Å, and found its force constants by perturbation theory, at 500 eV and the k-point (¼, ¼, ¼). They were interpolated to 4×4×4 wavevectors. The long-ranged forces of the Born charges are left out in this cell, where the filled and empty levels at that k-point, which may be a defect's, lie within 0.5 eV, and the levels there are smeared by 0.05 eV. A mode's diffusivity sums its couplings to the others by the heat flux, and we gave that sum's delta function a Gaussian's standard deviation of 1.2 meV, which is four spacings of the lower half of the modes. The modes have Bose–Einstein statistics, and the structure is frozen at every temperature. Anharmonicity, the long free paths of sound waves, any electrons' heat and a film's interfaces are left out.", "known_error": "It failed its check, and can read far too low. For 17 films of silicon nitride, silicon and carbon at room temperature, it gave a median 0.7 of the measured value, and 0.4 to 1.0 for eight in ten. It told them apart no better than one constant does. Hydrogenated silicon came out at a third of the measured value, and a bulk diamond-like carbon at under a tenth. Three carbon films read 0.8 to 1.5 at room temperature, and 0.4 to 0.9 at 100 K.", "cautions": ["Some of these results are doubtful; see the notes after them."], "at_300_k_w_per_m_k": 0.693, "along_x_y_and_z_at_300_k_w_per_m_k": [0.746, 0.635, 0.698], "by_temperature_w_per_m_k": {"100 K": 0.422, "150 K": 0.548, "200 K": 0.622, "250 K": 0.665, "300 K": 0.693, "400 K": 0.724, "500 K": 0.739, "600 K": 0.748}, "notes_on_the_results": {"cautions": ["In this cell, halving or doubling the Gaussian changes the value at 300 K by 11%.", "In this cell, halving or doubling the Gaussian changes the value at 100 K by 17%."]}}, "run_times": ["r²SCAN+rVV10 relaxation, perturbation theory and Allen–Feldman sums in our DFT code (105 atoms): 1,417 s on 16 vCPUs (AMD EPYC)."]}